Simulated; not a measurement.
{"series": "recombinative desorption, as the site's atoms change (reaction: Br* + H* → HBr(g); crystal: Si; face: (111)-2×2 with adatoms; cover of the other sites: none; site: an adatom and the nearest rest atom)", "what_changes": "the site's atoms", "about": "These values are gathered from the members' own records, and the series may have further members that aren't given here. A pair of members is compared in the methods that have both. The methods disagree on it if two put it in opposite orders, each by more than any stated margin, and it's otherwise too close to tell if one is within that margin. Signs are counted likewise. A percentage is null where the mean size is within the margin. Agreement between methods doesn't show that they're right.", "quantities": [{"quantity": "the largest rise on the whole way from the reactants to the products, any desorption included, in eV", "methods_and_checks": ["Plane-wave PAW DFT on slabs in VASP 6.6.1, with no zero-point terms. A learned potential proposed the structures, r²SCAN+rVV10 converged them, and any other method is a single point on those. This sort of step missed our check against measurements. Against 6 measured barriers to the desorption of H₂ from Si, Ge and diamond, and of HCl and HBr from Ge, with zero-point terms added and the lowest of our mechanisms for each, r²SCAN+rVV10 was off by 0.33 eV on average (15% of their mean size), and too high in 4. On the same structures the error was 0.34 eV (15%) in HSE06-D3(BJ), 0.43 eV (19%) in rev-vdW-DF2, 0.49 eV (21%) in RPBE. Of 8 differences over 0.3 eV between those cases, r²SCAN+rVV10 had the right sign in 8, and was off by 0.63 eV (39%) on average. Most of the references rest on desorption peaks with an assumed prefactor, and are uncertain by about 15%. The largest misses, on diamond, are each for one mechanism. These checks, and any counts of repeated searches, are from calculations in our DFT code, another code. On our DFT code's structures for 81 cases, VASP's barriers and energies differed from that code's by a mean 0.016 eV in r²SCAN+rVV10 (1.4% of their mean size), by 0.009 eV or less in HSE06-D3(BJ) and RPBE (under 1%), and by 0.031 eV in rev-vdW-DF2 (3%). In the 38 quickest of 64 cases that were repeated whole, r²SCAN+rVV10's values differed by a median 0.013 eV (1%). But three of those searches ended with another path or site, and had values up to fourfold, or 1.5 eV, apart. RPBE has no dispersion term, so can put a state that dispersion binds, as it does a large adsorbed molecule, far too high. The methods' agreement is therefore also counted without it."], "members": [{"member": "at an adatom and the nearest rest atom (Ge–Br and Ge–H)", "note": "No saddle was found.", "r²SCAN+rVV10": 1.82, "HSE06-D3(BJ)": 1.94, "rev-vdW-DF2": 1.58, "RPBE": 1.37}, {"member": "at an adatom and the nearest rest atom (Si–Br and Si–H)", "note": "No saddle was found.", "r²SCAN+rVV10": 2.74, "HSE06-D3(BJ)": 2.82, "rev-vdW-DF2": 2.5, "RPBE": 2.29}], "agreement": {"margin": 0.03, "all methods but RPBE": {"on_each_member's_sign": {"agree": 2, "disagree": 0}, "on_each_pair's_order": {"agree": 1, "disagree": 0}}, "all methods": {"on_each_member's_sign": {"agree": 2, "disagree": 0}, "on_each_pair's_order": {"agree": 1, "disagree": 0}}, "HSE06-D3(BJ) against r²SCAN+rVV10": {"on_each_member's_sign": {"agree": 2, "disagree": 0}, "on_each_pair's_order": {"agree": 1, "disagree": 0}, "mean_difference": 0.1, "mean_absolute_difference_as_percent_of_the_mean_size": 4.4, "mean_absolute_difference_in_changes_between_members_as_percent_of_their_mean_size": 4.3}, "rev-vdW-DF2 against r²SCAN+rVV10": {"on_each_member's_sign": {"agree": 2, "disagree": 0}, "on_each_pair's_order": {"agree": 1, "disagree": 0}, "mean_difference": -0.24, "mean_absolute_difference_as_percent_of_the_mean_size": 10.5, "mean_absolute_difference_in_changes_between_members_as_percent_of_their_mean_size": 0.0}, "RPBE against r²SCAN+rVV10": {"on_each_member's_sign": {"agree": 2, "disagree": 0}, "on_each_pair's_order": {"agree": 1, "disagree": 0}, "mean_difference": -0.45, "mean_absolute_difference_as_percent_of_the_mean_size": 19.7, "mean_absolute_difference_in_changes_between_members_as_percent_of_their_mean_size": 0.0}}}, {"quantity": "the reaction energy, in eV", "methods_and_checks": ["Plane-wave PAW DFT on slabs in VASP 6.6.1, with no zero-point terms. A learned potential proposed the structures, r²SCAN+rVV10 converged them, and any other method is a single point on those. This sort of step missed our check against measurements. Against 6 measured barriers to the desorption of H₂ from Si, Ge and diamond, and of HCl and HBr from Ge, with zero-point terms added and the lowest of our mechanisms for each, r²SCAN+rVV10 was off by 0.33 eV on average (15% of their mean size), and too high in 4. On the same structures the error was 0.34 eV (15%) in HSE06-D3(BJ), 0.43 eV (19%) in rev-vdW-DF2, 0.49 eV (21%) in RPBE. Of 8 differences over 0.3 eV between those cases, r²SCAN+rVV10 had the right sign in 8, and was off by 0.63 eV (39%) on average. Most of the references rest on desorption peaks with an assumed prefactor, and are uncertain by about 15%. The largest misses, on diamond, are each for one mechanism. These checks, and any counts of repeated searches, are from calculations in our DFT code, another code. On our DFT code's structures for 81 cases, VASP's barriers and energies differed from that code's by a mean 0.016 eV in r²SCAN+rVV10 (1.4% of their mean size), by 0.009 eV or less in HSE06-D3(BJ) and RPBE (under 1%), and by 0.031 eV in rev-vdW-DF2 (3%). In the 38 quickest of 64 cases that were repeated whole, r²SCAN+rVV10's values differed by a median 0.013 eV (1%). But three of those searches ended with another path or site, and had values up to fourfold, or 1.5 eV, apart. RPBE has no dispersion term, so can put a state that dispersion binds, as it does a large adsorbed molecule, far too high. The methods' agreement is therefore also counted without it."], "members": [{"member": "at an adatom and the nearest rest atom (Ge–Br and Ge–H)", "r²SCAN+rVV10": 1.82, "HSE06-D3(BJ)": 1.94, "rev-vdW-DF2": 1.58, "RPBE": 1.37}, {"member": "at an adatom and the nearest rest atom (Si–Br and Si–H)", "r²SCAN+rVV10": 2.74, "HSE06-D3(BJ)": 2.82, "rev-vdW-DF2": 2.5, "RPBE": 2.29}], "agreement": {"margin": 0.03, "all methods but RPBE": {"on_each_member's_sign": {"agree": 2, "disagree": 0}, "on_each_pair's_order": {"agree": 1, "disagree": 0}}, "all methods": {"on_each_member's_sign": {"agree": 2, "disagree": 0}, "on_each_pair's_order": {"agree": 1, "disagree": 0}}, "HSE06-D3(BJ) against r²SCAN+rVV10": {"on_each_member's_sign": {"agree": 2, "disagree": 0}, "on_each_pair's_order": {"agree": 1, "disagree": 0}, "mean_difference": 0.1, "mean_absolute_difference_as_percent_of_the_mean_size": 4.4, "mean_absolute_difference_in_changes_between_members_as_percent_of_their_mean_size": 4.3}, "rev-vdW-DF2 against r²SCAN+rVV10": {"on_each_member's_sign": {"agree": 2, "disagree": 0}, "on_each_pair's_order": {"agree": 1, "disagree": 0}, "mean_difference": -0.24, "mean_absolute_difference_as_percent_of_the_mean_size": 10.5, "mean_absolute_difference_in_changes_between_members_as_percent_of_their_mean_size": 0.0}, "RPBE against r²SCAN+rVV10": {"on_each_member's_sign": {"agree": 2, "disagree": 0}, "on_each_pair's_order": {"agree": 1, "disagree": 0}, "mean_difference": -0.45, "mean_absolute_difference_as_percent_of_the_mean_size": 19.7, "mean_absolute_difference_in_changes_between_members_as_percent_of_their_mean_size": 0.0}}}]}